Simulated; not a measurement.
{"formula": "Ge4SeS3", "space_group": "P-1", "property": "a dopant's or impurity's charge states, levels and formation energy", "of": {"defect": "Sr on Ge's site", "site": ["Ge", "2i", 0.3783, 0.2491, 0.8775]}, "series": ["Guests on Ge's site in Ge4SeS3 (P-1)", "Sr on Ge's site in different crystals"], "results": {"r²SCAN+rVV10": {"method": {"name": "r²SCAN+rVV10 supercell at one k-point, searched from several starting structures in PBEsol, corrected for its size, and set against HSE06's band edges, with the energies of the states that are stable or nearly so from a larger supercell of 144 atoms at four k-points", "program": "VASP 6.6.1 for the supercells and the alignment of the band edges, and our DFT code for the host's permittivities, gap in HSE06 and competing phases, with our own scripts for the search, the relaxations and the size correction", "known_error": "As it's run here, against 16 measured levels of s and p elements on a site (12 in Si or Ge), this method was 0.09 eV off on average, or 7% of the gap (34% at worst), where guessing mid-gap is 31% off. That passed our mark. It gave no value for 2 more. The tests of the method as it's run here weren't blind: the calculation, and our rules for which values count, were refined after results on those cases had been seen, though nothing was fitted to them. Formation energies were checked only for 8 interstitial 3d metals in Si, and were 0.43 eV (16%) from measured ones on average, and mostly too low.", "formation_energies": "They are VASP's, all lowered by 0.01 eV, which is our DFT code's difference from it on single points at a charge of 0, each with its own elements. That is because VASP's PAW files here are lighter."}, "values": {"host_band_gap_in_HSE06_eV": 1.62, "stable_charges": [0], "transition_levels": [], "formation_energy_with_fermi_level_at_valence_band_top_eV": {"0": 0.68}, "formation_energy_with_fermi_level_in_mid_gap_eV": 0.68, "growth_for_these_energies": {"favours_the_defect": "most", "chemical_potentials_from_elements_at_0_K_eV": {"Sr": -4.66, "Ge": 0.0}, "in_equilibrium_with": ["the phases into which the crystal would decompose, in its place", "elemental Ge", "solid GeS₂ from the Materials Project", "solid Sr₂Ge₂S₅ (structure by analogy)"]}}, "bader_charges": {"method": "Bader's partition of r²SCAN+rVV10's density in our DFT code, on VASP's structures and spins, in units of e. They are usually much smaller than formal charges.", "by_the_cell's_charge": {"0": {"guest": 1.5, "atom_that_it_replaces": 0.86, "nearest_neighbours": [{"element": "Ge", "count": 2, "mean_charge": 0.74, "in_the_perfect_crystal": 0.83}, {"element": "S", "count": 7, "mean_charge": -0.94, "in_the_perfect_crystal": -0.86}]}}}, "second_code": {"method": "Our DFT code repeated the stable states in r²SCAN+rVV10 as single points on VASP's structures and spins, with its own PAW files and its own energies of the elements. It then searched each for a lower electronic state, with the spin free and the atoms held. The structures, the band edges, any change in a larger supercell and any hydrogen-like estimate are taken from the first calculation, so those aren't checked.", "formation_energy_from_the_elements_in_mid_gap": {"VASP_eV": -3.96, "dft_eV": -3.98, "difference_as_percent": -0.3}, "search_by_charge": {"0": "It found no state more than 0.05 eV lower."}}}, "HSE06": {"method": {"name": "HSE06 supercell at one k-point, with the atoms relaxed from where r²SCAN+rVV10 left them after a search in PBEsol, and corrected for its size, with r²SCAN+rVV10's changes of energy in a larger supercell of 144 atoms at four k-points", "program": "Our DFT code, after the semilocal runs in VASP 6.6.1, with our own scripts for the search, the relaxations and the size correction", "known_error": "As it's run here, against 18 measured levels of s and p elements on a site (13 in Si or Ge), this method was 0.08 eV off on average, or 9% of the gap (36% at worst), and mostly too high, where guessing mid-gap is 32% off. That passed our mark. The tests of the method as it's run here weren't blind: the calculation, and our rules for which values count, were refined after results on those cases had been seen, though nothing was fitted to them."}, "values": {"host_band_gap_eV": 1.64, "stable_charges": [0], "transition_levels": []}}, "DD-RSH-CAM": {"method": {"name": "DD-RSH-CAM supercell at one k-point, with the atoms relaxed from where r²SCAN+rVV10 left them after a search in PBEsol, and corrected for its size, with r²SCAN+rVV10's changes of energy in a larger supercell of 144 atoms at four k-points", "program": "Our DFT code, after the semilocal runs in VASP 6.6.1, with our own scripts for the search, the relaxations and the size correction", "known_error": "As it's run here, against 16 measured levels of s and p elements on a site (13 in Si or Ge), this method was 0.10 eV off on average, or 10% of the gap (42% at worst), and mostly too high, where guessing mid-gap is 31% off. That passed our mark. It gave no value for 2 more. The tests of the method as it's run here weren't blind: the calculation, and our rules for which values count, were refined after results on those cases had been seen, though nothing was fitted to them."}, "values": {"host_band_gap_eV": 1.57, "stable_charges": [0], "transition_levels": []}}}, "agreement": "The functionals r²SCAN+rVV10, HSE06 and DD-RSH-CAM agree that this defect stays neutral, with no donor or acceptor level. These results aren't independent: the hybrids start from r²SCAN+rVV10's structures and spins, or from each other's, and try no other charge, and r²SCAN+rVV10 takes HSE06's band edges.", "formation_energy_from_the_elements_in_mid_gap": {"about": "The guest comes from its element at 0 K, and any atom that it replaces returns to its own, so no compound limits their chemical potentials. The Fermi level is in the middle of HSE06's gap, and each method has its own lowest charge there. The elements have r²SCAN's structures and magnetic orders in each method, but for weak moments and moves worth under 0.05 eV, and any change that r²SCAN found in a larger supercell is added in each. Unless it's noted otherwise, the r²SCAN and rev-vdW-DF2 values are VASP's, shifted by our DFT code's difference from it on single points in r²SCAN. The HSE06 value comes from the same code and supercells as its levels, with no dispersion forces. The rev-vdW-DF2 value comes from single points in VASP on r²SCAN's structures and spins, at each charge within 0.5 eV of the lowest in r²SCAN. HSE06's and rev-vdW-DF2's formation energies haven't been checked against measurements.", "r²SCAN+rVV10": {"program": "VASP, shifted towards our DFT code", "charge": 0, "energy_eV": -3.98}, "HSE06": {"program": "our DFT code", "charge": 0, "energy_eV": -3.73, "by_charge_with_fermi_level_at_valence_band_top_eV": {"0": -3.73}}, "rev-vdW-DF2": {"program": "VASP, shifted towards our DFT code", "charge": 0, "energy_eV": -3.36}, "agreement": {"on_the_sign": "they agree", "spread_eV": 0.62, "spread_as_percent_of_the_mean_size": 17}}, "explaining_quantities": {"about": "These are for the first supercell, and the charges that came out stable, except those whose energy is only an estimate. Each functional relaxes from the last one's structure, and stops once it's predicted to gain under 8 meV more (16 in r²SCAN, after its first step), so distances may be a few hundredths of an Å off its own minimum, or still the last one's. One k-point can split bonds that should be equal, by as much as 6% for a soft centre in a narrow gap, and so a splitting of that size doesn't show a real distortion. A guest's move off its site may be false too. Orbitals are Kohn–Sham ones at the supercell's one k-point, which misses the band edges, and count from that functional's own valence-band top with no correction for the cell's charge, so they aren't transition levels. The nearest atoms needn't all be bonded.", "host_band_edges_on_r²SCAN+rVV10's_structure_with_the_mean_potentials_aligned": {"r²SCAN+rVV10": {"valence_band_top_eV": 0.0, "conduction_band_bottom_eV": 1.24}, "HSE06": {"valence_band_top_eV": -0.19, "conduction_band_bottom_eV": 1.43}}, "host_static_permittivity_in_r²SCAN_principal_values": [16.8, 17.2, 20.9], "r²SCAN+rVV10": {"moments_and_shares": "within VASP's atomic spheres", "nearest_atoms_of_the_replaced_atom_Å": {"S": [2.44, 2.44, 2.45]}, "by_charge": {"0": {"nearest_atoms_Å": {"S": [2.92, 2.95, 2.95, 3.11, 3.11, 3.22, 3.55], "Ge": [3.14, 3.16]}, "guest_off_its_site_Å": 0.51, "largest_move_of_a_host_atom_Å": 0.23, "the_cell's_moment_μB": 0, "highest_filled_orbital": {"eV": -0.23, "percent_on_the_guest": 0}, "lowest_empty_orbital": {"eV": 1.35, "percent_on_the_guest": 1}}}}, "HSE06": {"moments_and_shares": "Hirshfeld's and Voronoi's, in our DFT code", "nearest_atoms_of_the_replaced_atom_Å": {"S": [2.43, 2.44, 2.44]}, "by_charge": {"0": {"nearest_atoms_Å": {"S": [2.89, 2.93, 2.93, 3.12, 3.13, 3.24, 3.62], "Ge": [3.21, 3.22]}, "guest_off_its_site_Å": 0.46, "largest_move_of_a_host_atom_Å": 0.25, "the_cell's_moment_μB": 0, "highest_filled_orbital": {"eV": -0.24, "percent_on_the_guest": 0}, "lowest_empty_orbital": {"eV": 1.74, "percent_on_the_guest": 1}}}}, "DD-RSH-CAM": {"moments_and_shares": "Hirshfeld's and Voronoi's, in our DFT code", "nearest_atoms_of_the_replaced_atom_Å": {"S": [2.44, 2.44, 2.45]}, "by_charge": {"0": {"nearest_atoms_Å": {"S": [2.89, 2.93, 2.93, 3.12, 3.12, 3.24], "Ge": [3.21, 3.22]}, "guest_off_its_site_Å": 0.45, "largest_move_of_a_host_atom_Å": 0.25, "the_cell's_moment_μB": 0, "highest_filled_orbital": {"eV": -0.23, "percent_on_the_guest": 0}, "lowest_empty_orbital": {"eV": 1.69, "percent_on_the_guest": 1}}}}}, "structure": {"host": {"relaxed_in": "r²SCAN+rVV10", "relaxed_by": "our DFT code", "cell": {"a": 5.773, "b": 5.773, "c": 11.269, "alpha": 101.96, "beta": 101.63, "gamma": 101.46}, "sites": [["Ge", "2i", 0.1141, 0.2519, 0.1172], ["Ge", "2i", 0.2436, 0.6238, 0.6297], ["Ge", "2i", 0.2426, 0.8629, 0.371], ["Ge", "2i", 0.3783, 0.2491, 0.8775], ["Se", "2i", 0.299, 0.2985, 0.3499], ["S", "2i", 0.1939, 0.2135, 0.657], ["S", "2i", 0.2077, 0.6946, 0.1495], ["S", "2i", 0.2966, 0.8087, 0.8512]], "starting_structure": "an ordered model of a disordered alloy, made by putting other elements into a structure from the Materials Project or the Crystallography Open Database and relaxing it with the learned potential PET-OMat"}, "defect_in_r²SCAN+rVV10": {"supercell_vectors_Å": [[2.353, -11.303, 0.0], [-11.546, -0.059, -0.001], [-3.515, 2.827, -10.665]], "the_16_nearest_atoms_from_the_guest_by_charge_Å": {"0": [["S", -0.22, 0.18, -2.91], ["S", 2.88, 0.23, -0.58], ["S", 0.44, -2.86, -0.57], ["S", -0.74, 2.93, -0.7], ["S", -3.01, 0.16, -0.74], ["Ge", -1.84, -0.95, 2.35], ["Ge", 0.57, 1.95, 2.41], ["S", 1.58, -1.31, 2.48], ["S", -1.85, 1.5, 2.63], ["Ge", -1.9, -3.18, -0.29], ["Ge", 2.74, 2.58, -0.3], ["Ge", -0.34, 2.54, -3.12], ["Ge", -3.12, 2.57, -0.36], ["Ge", -2.55, -0.22, -3.14], ["Ge", 0.79, -3.1, -2.92], ["Ge", 3.19, -0.12, -2.92]]}}}, "notes": {"on all the methods": ["Charges from +2 to −2 were calculated, in a supercell of 64 atoms whose images lie 11.5 Å apart. There, at one mean-value k-point, away from Γ, VASP relaxed 65 defect structures with PBEsol, and then, with r²SCAN+rVV10, the best at each charge that the defect held. A relaxation stops, often at its first step in the second functional, once it is predicted to gain under 4 meV more in the first or 8 meV in the second (16 after its first step), and that gain is counted. One that runs out of steps may have up to 50 meV left. The size correction (after Kumagai and Oba) uses a static permittivity of 17 to 21 by axis. Of the structures in PBEsol, 4 began from random distortions on the reported site, at a charge of 0. Where PBEsol left other forms near the best there, the lowest few were relaxed in r²SCAN+rVV10 too. That stage found no clearly lower state that is counted. Each of three sites of Ge had its own search through the charges. The numbers here are for the site Ge4, on which the defect costs least in r²SCAN+rVV10, to within 0.1 eV, in mid-gap. Of the four sites that Ge has, only three were calculated.", "The levels on the other sites are only for information, and are from r²SCAN+rVV10's energies in the first supercell, counted from HSE06's valence-band top. On Ge3 it costs 0.08 eV more in mid-gap, and has no level in the gap. On Ge1 it costs 0.10 eV more in mid-gap, and has no level in the gap.", "An electron that might trap itself beside it wasn't sought.", "Only the nearest neighbours are listed, so longer bonds may be left out.", "An element's sites are numbered in the order in which the structure lists them.", "Every value leaves out spin–orbit coupling, which in r²SCAN+rVV10 hardly changes the host's gap.", "The host was relaxed with its symmetry kept. On a coarser k-mesh that both codes took, VASP's gap with the supercell's PAW files differs from our DFT code's in HSE06 by +0.005 eV (+0.3%), and in DD-RSH-CAM by +0.045 eV (+2.9%). The conduction-band bottom is set by our DFT code's gap, so depths below it from VASP's cells would change by as much against VASP's own.", "DD-RSH-CAM's share of exact exchange comes from the electronic permittivity in r²SCAN, and wasn't made self-consistent. Fitted to the screening in the random-phase approximation on r²SCAN's bands, its inverse range is 1.26 Å⁻¹.", "The search can still miss a lower structure. In 91 settled defects of a random sample, twelve further random starting structures at each charge that they held lowered the least energy at some Fermi level by over 0.1 eV in 11, in r²SCAN's first supercell. The median of those falls was 0.4 eV (17% of the gap), and the largest 1.9 eV. Counting unstable charges too, 27 of 424 states fell by over 0.1 eV. This record's values include no such further random structures.", "To scale any error here, 0.1 eV is 6.2% of this crystal's gap in HSE06. The tests and other runs of ours that the methods' notes cite mostly used earlier builds of the programs."], "on r²SCAN+rVV10": ["Aligned by the mean electrostatic potential, HSE06's valence-band top lies 0.19 eV below r²SCAN+rVV10's, and its conduction-band bottom 0.19 eV above r²SCAN+rVV10's, whose gap is 1.24 eV with the supercell's settings. Unless it is said below, a deep level stays put while those edges move, so its depth changes by that edge's shift.", "With r²SCAN+rVV10, VASP also relaxed the states that are stable or nearly so in a larger supercell, of 144 atoms whose images lie 15.3 Å apart, and corrected them likewise. That changed their energies by +0.02 eV at 0. In that cell they and the perfect crystal were last relaxed with four k-points in place of one, which by itself changed their energies by up to 0.02 eV. The results include those changes, while the structures are the first cell's. Any other charge takes the change of the nearest one that was repeated. Counting from the valence-band top, the first cell alone gave no level in the gap.", "The defect is neutral at every Fermi level, with no level in the gap.", "At a charge of 0, it has 7 S at 2.92 to 3.55 Å and 2 Ge at 3.15 Å, where Ge had 4 S at 2.44 to 3.37 Å, and lies 0.5 Å off the site.", "These energies put the crystal 27 meV per atom above its competing phases of other formulas, which is within the functional's error, so it is taken as level with them, which narrows the chemical potentials' range or fixes them.", "With the Fermi level at the valence-band top, the formation energy is 2.07 eV at a charge of +2. By these runs that charge is never stable, and in a larger cell the defect may not keep it.", "The chemical potentials rest on energies at 0 K in r²SCAN+rVV10, by our DFT code, of the elements, the host and any competing phases, each relaxed within its symmetry and searched for lower magnetic states in small cells. Those phases were picked from lists of known and predicted crystals by earlier calculations and learned potentials' estimates, so one may have been missed. Unmeasured cells that seem to be only the host with a little of the guest weren't counted.", "The potentials depend on a compound of which our lists have no measured structure. If it isn't really so stable, the defect would usually cost less."], "on HSE06": ["Our DFT code then relaxed the perfect cell and two of the defect's structures in HSE06, on the same lattice but without dispersion forces. The perfect cell's atoms moved by up to 0.02 Å, which gained 0.02 eV, and the defect's structures were given the same moves beforehand. The valence-band top and the gap of 1.64 eV are HSE06's by our DFT code for the crystal's own cell, whose atoms were relaxed likewise, but on a k-mesh and with its symmetry kept. That widened the gap by 0.02 eV.", "At each structure's end our DFT code searched for a lower electronic state, with the net spin free. The atoms were held in that search, so it can miss a state that is lower only once they have moved. For the states that count it found none more than 0.03 eV lower.", "With r²SCAN+rVV10, VASP also relaxed the states that are stable or nearly so in a larger supercell, of 144 atoms whose images lie 15.3 Å apart, and corrected them likewise. That changed their energies by +0.02 eV at 0. In that cell they and the perfect crystal were last relaxed with four k-points in place of one, which by itself changed their energies by up to 0.02 eV. HSE06 wasn't run in that cell, and its energies at those charges are given the same changes. Any other charge takes the change of the nearest one that was repeated.", "The defect is neutral at every Fermi level, with no level found in the gap. No positive state was found to be stable in the gap. No negative state was found to be stable in the gap.", "Counting from the valence-band top, the study from r²SCAN+rVV10's energies, in HSE06's gap of 1.62 eV on r²SCAN's structure, has no level in the gap.", "At a charge of 0, it has 6 S at 2.89 to 3.24 Å and 2 Ge at 3.21 Å, where Ge had 4 S at 2.43 to 3.37 Å and 2 Ge at 3.37 to 3.40 Å, and lies 0.5 Å off the site.", "The defect's own relaxation in HSE06 gained 0.02 eV at +2 and 0.02 eV at 0."], "on DD-RSH-CAM": ["Our DFT code then relaxed the perfect cell and two of the defect's structures in DD-RSH-CAM, on the same lattice but without dispersion forces. The perfect cell's atoms moved by up to 0.01 Å, which gained 0.01 eV, and the defect's structures were given the same moves beforehand. The valence-band top and the gap of 1.57 eV are DD-RSH-CAM's by our DFT code for the crystal's own cell, whose atoms were relaxed likewise, but on a k-mesh and with its symmetry kept. That widened the gap by 0.01 eV. DD-RSH-CAM's share of exact exchange falls from 100% at short range to 9% at long range, which is the inverse of the crystal's electronic permittivity, and is half way between at 0.4 Å.", "At each structure's end our DFT code searched for a lower electronic state, with the net spin free. The atoms were held in that search, so it can miss a state that is lower only once they have moved. For the states that count it found none more than 0.03 eV lower.", "With r²SCAN+rVV10, VASP also relaxed the states that are stable or nearly so in a larger supercell, of 144 atoms whose images lie 15.3 Å apart, and corrected them likewise. That changed their energies by +0.02 eV at 0. In that cell they and the perfect crystal were last relaxed with four k-points in place of one, which by itself changed their energies by up to 0.02 eV. DD-RSH-CAM wasn't run in that cell, and its energies at those charges are given the same changes. Any other charge takes the change of the nearest one that was repeated.", "The defect is neutral at every Fermi level, with no level found in the gap. No positive state was found to be stable in the gap. No negative state was found to be stable in the gap.", "Counting from the valence-band top, the study from r²SCAN+rVV10's energies, in HSE06's gap of 1.6 eV, has no level in the gap.", "At a charge of 0, it has 6 S at 2.89 to 3.24 Å and 2 Ge at 3.22 Å, where Ge had 4 S at 2.43 to 3.37 Å and 2 Ge at 3.36 to 3.39 Å, and lies 0.4 Å off the site.", "The defect's own relaxation in DD-RSH-CAM gained 0.02 eV at +2 and 0.02 eV at 0."]}, "run_times": ["HSE06 single point, with a search for lower states, in our DFT code (64 atoms): 176 s on 8 vCPUs (AMD EPYC).", "HSE06 relaxation, with a search for lower states, in our DFT code, 3 runs (64 atoms): 109 to 334 s each on 8 vCPUs (AMD EPYC, Intel Xeon).", "HSE06 band edges of the host in our DFT code, 2 runs (16 atoms): 18 to 26 s each on 16 vCPUs (AMD EPYC).", "HSE06 relaxation of the host's own cell in our DFT code (16 atoms): 64 s on 8 vCPUs (Intel Xeon).", "DD-RSH-CAM single point, with a search for lower states, in our DFT code (64 atoms): 337 s on 8 vCPUs (AMD EPYC).", "DD-RSH-CAM relaxation, with a search for lower states, in our DFT code, 3 runs (64 atoms): 144 to 552 s each on 8 vCPUs (AMD EPYC, Intel Xeon).", "DD-RSH-CAM band edges of the host in our DFT code, 2 runs (16 atoms): 22 to 32 s each on 16 vCPUs (AMD EPYC).", "DD-RSH-CAM relaxation of the host's own cell in our DFT code (16 atoms): 215 s on 8 vCPUs (Intel Xeon).", "HSE06 single point of a reference in our DFT code, 2 runs (1 to 2 atoms): 14 to 16 s each on 8 vCPUs (AMD EPYC, Intel Xeon).", "r²SCAN+rVV10 single point, with a search for lower states, in our DFT code, 2 runs (64 atoms): 54 to 96 s each on 8 vCPUs (AMD EPYC).", "r²SCAN+rVV10 single point of a reference in our DFT code, 2 runs (1 to 2 atoms): 3 to 8 s each on 8 vCPUs (AMD EPYC, Intel Xeon)."]}